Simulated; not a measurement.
{"reaction": "ZrCl3I → ZrCl2I + Cl", "what": "Loss of Cl from trichloroiodozirconium as a radical, in the gas", "about": "Each species is calculated as one uncharged molecule in vacuum, in its lowest form found, whatever its form in a real solid, liquid or vapour. Molecules are chosen to fill series, and some have never been made.", "series": ["Loss of Cl from MCl3I as a radical, in the gas", "Loss of X from ZrIX3 as a radical, in the gas", "Loss of Cl from ZrCl3Z as a radical, in the gas"], "method": {"program": "The DFT code, in Gaussian basis sets, with all electrons and scalar relativity (X2C).", "structures": "Shapes, conformers and spins were searched with the learned potential OrbMol-v2. The lowest few of each spin were then relaxed in PBE0-D3(BJ), which also gave the harmonic vibrations. That used x2c-TZVPPall on C and H, and the energies' basis on other atoms.", "energies": "Single points on those structures, each with a search for lower electronic states, in x2c-TZVPPall (quadruple zeta from K on) with added diffuse functions, and with no counterpoise correction. Open shells are unrestricted, and so is a singlet where that lowers it. Each species has the spin that is lowest in ωB97M-V, which is the main method. ωB97M(2) is a double hybrid. Its second-order term can fail badly for a partly filled d shell, above all in the first row.", "CCSD(T)": "On restricted Hartree–Fock orbitals, in x2c-TZVPPall, plus MP2's change on going to x2c-QZVPPall with added diffuse functions. Hf to Hg instead have cc-pwCVTZ-PP and cc-pwCVQZ-PP, with core potentials. The valence is correlated, with any shells just under it, and the rest is frozen. It isn't extrapolated to a complete basis.", "thermal_terms": "An ideal gas at 1 bar, of rigid rotors with PBE0-D3(BJ)'s unscaled harmonic vibrations. The entropy of modes under about 100 cm⁻¹ is damped by Grimme's formula. Only one conformer counts, so entropies and free energies of floppy molecules are rough. All the methods share these terms, and the spin–orbit shift.", "charges_and_bond_orders": "Intrinsic charges and spin populations come from the DFT code's own form of intrinsic atomic orbitals, and bond orders are Wiberg–Mayer indices in similar orbitals.", "spin_orbit_coupling": "Its shift is that of self-consistent two-component PBE0, in a triple-zeta basis with spin–orbit core potentials on heavy atoms. A light degenerate radical has its first-order lowering instead, and a free F, Cl or Br atom has its hydride's shift plus that lowering (an atom's from the DFT code's built-in PBE atom)."}, "check_against_measurements": "This reaction counts as unchecked, as the check had too few cases like it. On 30 measured transition metals' bond enthalpies (nearly all to F, Cl or methyl, and none of them to Zr or Hf), ωB97M-V is off by a mean of 18 kJ/mol (4.8%), and passes the marks that were set beforehand.", "check_of_the_search": "Of 139 random reactions that were searched again, with 2.5 times the effort and other random starts, 0 of 263 species and 2 of 32 saddles came out over 4 kJ/mol lower. The largest fall in a barrier was 41 kJ/mol (13%). The reaction enthalpies moved by a mean of 0.1 kJ/mol (0.04%). That leaves out 1 whose repeat hadn't ended.", "products_less_reactants": {"enthalpy_at_298_K_kJ_per_mol": {"ωB97M-V": 470.8, "PBE0-D3(BJ)": 472.5, "r²SCAN-D4": 480.2, "ωB97M(2)": 472.4, "CCSD(T)": 469.0}, "agreement": "The 5 values agree on its sign. They span 11 kJ/mol, or 2% of ωB97M-V's.", "its_parts_kJ_per_mol": {"ωB97M-V electronic energy": 476.6, "spin–orbit shift": -3.7, "PBE0-D3(BJ) zero-point energy": -4.2, "heating to 298 K": 2.0}, "PBE0-D3(BJ)_entropy_at_298_K_J_per_mol_K": 142, "ωB97M-V_Gibbs_energy_at_1_bar_kJ_per_mol": {"298 K": 428, "500 K": 399, "700 K": 370}, "D3(BJ)_dispersion's_part_of_PBE0's_value_kJ_per_mol": 8.7}, "the_broken_bond_in_PBE0-D3(BJ)": {"ligand": "Cl", "distances_Å": {"Zr–Cl": 2.313}, "bond_order": 1.07, "relaxed_force_constant_N_per_m": 250, "ligand's_intrinsic_charge_e": -0.31, "ligand's_Bader_charge_e": -0.59, "electronic_energy_to_part_the_unrelaxed_fragments_kJ_per_mol": 500, "their_relaxation_afterwards_kJ_per_mol": {"the rest": -23, "the ligand": 0}}, "ceilings_on_the_rate": {"method": "A rough ceiling, as no path was searched: the equilibrium constant, times the rate at which the two products would rejoin if every collision of hard spheres 5 Å across did so, and at most kT/h. A barrier to rejoining, a change of spin or the need to line up makes the real rate lower, perhaps by powers of ten. It's the forward rate alone, in the high-pressure limit, so a small molecule at a reactor's pressure can be far slower, and a surface far faster. The rates aren't checked against measurements, and an error of 10 kJ/mol changes one 8-fold at 300 °C. The methods share their entropies, whose error can be tenfold too, and isn't in the spread.", "200 °C": {"log10_of_the_rate_per_s": {"ωB97M-V": -34.7, "PBE0-D3(BJ)": -34.9, "r²SCAN-D4": -35.7, "ωB97M(2)": -34.8, "CCSD(T)": -34.5}, "spread_across_methods_in_powers_of_ten": 1.2, "in_ωB97M-V": {"set_by": "the products' parting", "ΔH_kJ_per_mol": 471, "log10_of_the_prefactor_of_exp(−ΔH/RT)_per_s": 17.3}}, "300 °C": {"log10_of_the_rate_per_s": {"ωB97M-V": -25.6, "PBE0-D3(BJ)": -25.8, "r²SCAN-D4": -26.5, "ωB97M(2)": -25.8, "CCSD(T)": -25.5}, "spread_across_methods_in_powers_of_ten": 1.0, "in_ωB97M-V": {"set_by": "the products' parting", "ΔH_kJ_per_mol": 471, "log10_of_the_prefactor_of_exp(−ΔH/RT)_per_s": 17.3}}, "400 °C": {"log10_of_the_rate_per_s": {"ωB97M-V": -19.3, "PBE0-D3(BJ)": -19.4, "r²SCAN-D4": -20.0, "ωB97M(2)": -19.4, "CCSD(T)": -19.1}, "spread_across_methods_in_powers_of_ten": 0.9, "in_ωB97M-V": {"set_by": "the products' parting", "ΔH_kJ_per_mol": 470, "log10_of_the_prefactor_of_exp(−ΔH/RT)_per_s": 17.2}}}, "species": [{"species": "ZrCl3I", "name": "trichloroiodozirconium", "formula": "Cl3IZr", "spin": "singlet", "starts_relaxed": {"by the learned potential": 16, "by DFT, until clearly higher": 3}, "in_PBE0-D3(BJ)": {"bonds_to_the_centre": [{"ligand": "Cl", "count": 3, "distances_Å": {"Zr–Cl": 2.313}, "bond_order": 1.07, "relaxed_force_constant_N_per_m": 250, "ligand's_intrinsic_charge_e": -0.31}, {"ligand": "I", "count": 1, "distances_Å": {"Zr–I": 2.686}, "bond_order": 1.15, "relaxed_force_constant_N_per_m": 173, "ligand's_intrinsic_charge_e": -0.24}], "angles_degrees": {"Cl–Zr–Cl": [109, 110], "Cl–Zr–I": [109]}, "centre's_charge_e": {"intrinsic": 1.16, "Bader": 2.28}, "dipole_moment_D": 0.31, "highest_filled_level_eV": -8.41, "orbital_gap_eV": 5.61, "zero_point_energy_kJ_per_mol": 11.5, "entropy_at_298_K_J_per_mol_K": 391, "strongest_harmonic_infrared_bands_[cm⁻¹,km/mol]": [[101, 2], [240, 29], [395, 61], [426, 214]], "atoms_Å": "Zr 0.000 0.000 0.000; Cl 0.548 -2.244 0.125; Cl 0.093 0.696 -2.204; Cl 1.495 1.233 1.263; I -2.487 0.366 0.947"}}, {"species": "ZrCl2I", "name": "dichloroiodozirconium", "formula": "Cl2IZr", "spin": "doublet", "⟨S²⟩_in_ωB97M-V": 0.752, "starts_relaxed": {"by the learned potential": 16, "by DFT, until clearly higher": 5}, "in_PBE0-D3(BJ)": {"bonds_to_the_centre": [{"ligand": "Cl", "count": 2, "distances_Å": {"Zr–Cl": 2.323}, "bond_order": 1.04, "relaxed_force_constant_N_per_m": 235, "ligand's_intrinsic_charge_e": -0.35}, {"ligand": "I", "count": 1, "distances_Å": {"Zr–I": 2.694}, "bond_order": 1.11, "relaxed_force_constant_N_per_m": 163, "ligand's_intrinsic_charge_e": -0.3}], "angles_degrees": {"Cl–Zr–Cl": [120], "Cl–Zr–I": [120]}, "centre's_charge_e": {"intrinsic": 0.99, "Bader": 1.83}, "centre's_intrinsic_spin_population": 1.06, "dipole_moment_D": 0.19, "highest_filled_level_eV": -6.25, "orbital_gap_eV": 3.42, "zero_point_energy_kJ_per_mol": 7.3, "entropy_at_298_K_J_per_mol_K": 368, "strongest_harmonic_infrared_bands_[cm⁻¹,km/mol]": [[225, 18], [390, 74], [422, 113]], "atoms_Å": "Zr 0.000 0.000 0.000; Cl 1.091 -1.470 -1.431; Cl 0.065 2.284 -0.420; I -1.336 -0.943 2.141"}}, {"species": "Cl", "name": "chlorine atom", "formula": "Cl", "smiles": "[Cl]", "spin": "doublet", "⟨S²⟩_in_ωB97M-V": 0.752}], "run_times": ["search over shapes, conformers and spins, with the learned potential OrbMol-v2, 2 runs (4 to 5 atoms): 15 to 16 s each on 4 vCPUs (AMD EPYC).", "PBE0-D3(BJ) relaxations and vibrations, in the DFT code, 3 runs (1 to 5 atoms): 5 to 1,469 s each on 4 vCPUs (AMD EPYC, Intel Xeon).", "single points in four functionals, with PBE0's charges and bond orders, in the DFT code, 3 runs (1 to 5 atoms): 7 to 145 s each on 4 vCPUs (AMD EPYC, Intel Xeon).", "PBE0 single points without and with spin–orbit coupling, in the DFT code, 3 runs (2 to 5 atoms): 3 to 51 s each on 4 vCPUs (AMD EPYC).", "CCSD(T) in a triple-zeta basis, and MP2 in a quadruple-zeta one, in the DFT code (5 atoms): 46 s on 16 vCPUs (AMD EPYC).", "CCSD(T) in a triple-zeta basis, and MP2 in a quadruple-zeta one, in the DFT code (4 atoms): 220 s on 8 vCPUs (AMD EPYC).", "CCSD(T) in a triple-zeta basis, and MP2 in a quadruple-zeta one, in the DFT code (1 atoms): 4 s on 4 vCPUs (AMD EPYC).", "PBE0-D3(BJ) single points of the two unrelaxed fragments, in the DFT code (4 atoms): 19 s on 4 vCPUs (AMD EPYC)."]}